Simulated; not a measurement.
{"formula": "Na2MnI2Cl2", "space_group": "C2/m", "property": "refractive index and optical absorption", "method": {"name": "r²SCAN+U+rVV10 by independent particles, moved to HSE06's gap, without excitons, local fields, phonons or spin–orbit coupling", "program": "dft", "known_error": "We have no test on magnets, and in our tests on 54 other crystals with direct gaps over 1.2 eV, it missed the refractive index measured below the gap by 3% on average."}, "notes": ["In a magnet one shift for all transitions is crude, and those within an ion's own shell, which colour many such crystals, are missing. If p, d or f levels of I form a band edge, spin–orbit coupling mixes them, which can brighten a weak or forbidden transition, though not one that parity forbids, and can shrink the spread between polarisations.", "Spin–orbit coupling, which is left out, narrows the band gap by an estimated 0.13 eV, and may move the onsets by as much.", "The onsets share the error of HSE06's gap. We have no test on such salts of divalent manganese, and in our tests on ten ionic halides without moments, to which it gave 4 to 6 eV, HSE06 was 1.1 to 2.6 eV narrower than the measured band gap.", "The remaining notes are on the crystal's structure and ground state.", "In our tests on five chlorides and bromides, the gap in r²SCAN with a U was up to 1.5 eV too narrow.", "With spin–orbit coupling a gap in r²SCAN+U+rVV10 is usually too narrow, so it needn't be nearer the real one than the gap without.", "r²SCAN+U+rVV10 can choose the wrong magnetic order, or give one to a crystal that really has none."], "values": {"refractive_index_at_long_wavelengths": 1.85, "electronic_permittivity": 3.41, "refractive_index_at_589_nm": 1.89, "refractive_index_at_589_nm_by_polarisation": {"at 46° from c": 1.83, "at 24° from a": 1.91, "along b": 1.93}, "birefringence_at_long_wavelengths": 0.08, "birefringence_at_589_nm": 0.095, "abbe_number": 27, "onset_of_direct_absorption_at_1_per_μm_eV": 4.78, "onset_above_band_gap_eV": 0.29, "onset_of_direct_absorption_at_10_per_μm_eV": 5.04, "direct_absorption_at_589_nm_per_μm": 0, "efficiency_of_an_ideal_solar_cell_0.5_μm_thick_by_direct_absorption_percent": 0.0}, "structure": {"cell": {"a": 14.189, "b": 4.255, "c": 7.168, "beta": 112.06}, "sites": [["Na", "4i", 0.236, 0, 0.7238], ["Mn", "2a", 0, 0, 0], ["I", "4i", 0.4078, 0, 0.1709], ["Cl", "4i", 0.1505, 0, 0.313]], "relaxed_in": "r²SCAN+U+rVV10 (U = 1.7 eV on Mn)", "starting_structure": "a calculated one from the Alexandria database"}, "ground_state": {"method": "r²SCAN+U+rVV10", "program": "dft", "energy_above_hull_meV_per_atom": 42, "magnetic_order": "antiferromagnetic"}, "notes_on_the_results": {"notes": ["Every transition is moved up by 0.63 eV, which makes the least direct gap 4.51 eV, as in HSE06. That is also its band gap, to within 0.02 eV.", "The transition across r²SCAN+U+rVV10's least direct gap is forbidden or nearly so: its Kane energy 2|p|²/m is under 0.01 eV. The first transition at that point whose mean Kane energy is 1 eV or more lies 0.65 eV higher.", "Some polarisation reaches 1 per μm at 4.76 eV, and at 4.90 eV all of them do, a spread of 0.13 eV. The first polarisation lies at 48° from a and the last at 47° from c, 85° apart.", "Up to 12 eV, the mean ε₂, smoothed by 0.1 eV, has peaks of 2.8 at 5.9 eV and 5.3 at 8.5 eV."]}, "run_times": {"this_property": ["HSE06 single point with band energies (14 atoms, 18 k-points, bands at 9 k-points, spin-polarised): 42 s on 16 vCPUs (Intel Xeon).", "r²SCAN+U+rVV10 single point with independent-particle optics (14 atoms, 120 k-points, 60-point k-mesh for the optics, 163 bands, k·p interpolation between the k-points, spin-polarised): 1.8 min on 16 vCPUs (Intel Xeon).", "r²SCAN+U+rVV10 single point with independent-particle optics (14 atoms, 120 k-points, 1 k-point for the optics, 45 empty bands, spin-polarised): 23 s on 16 vCPUs (AMD EPYC).", "Together these used 46 vCPU-minutes."]}}